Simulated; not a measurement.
{"formula": "FeAuSb4", "space_group": "P2_1/c", "property": "magnetic ground state among collinear orders", "method": {"name": "r²SCAN", "program": "dft", "known_error": "On metals of V to Ni other than oxides and halides in our tests, it told rightly whether a magnet has a net moment or is an antiferromagnet in 82 of 96, made strong magnets' net moments 14% too large on average, and gave moments to 13 of 22 that have no magnetic order. Its competing phases and elements may have used any of our builds. Put on one zero, their energies agreed within 0.13 meV per atom in nine of ten, but about one magnetic run in fifty ended in another state."}, "notes": ["The moments are spins alone, and a site's is that within a sphere whose radius is about 0.4 of its atom's shortest bond.", "The values with spin–orbit coupling rest on a further run, with no atom moved and the spins started along c. All the others leave it out.", "r²SCAN puts the magnetic metals Cr, Fe and Co too low in energy beside many of their compounds, so one that has been made can seem unstable, most of all where that element is among its competing phases.", "Plain r²SCAN's moments in the antiferromagnetic metals that we tested were about right where the measured ones are large, but 1 to 2 μB too high where those are about 2 μB or less. Plain r²SCAN also gives moments, small or large, to many metals that have no magnetic order."], "caution": "Some of these results are doubtful; see the notes after them.", "structure": {"cell": {"a": 6.525, "b": 6.528, "c": 6.516, "beta": 89.35}, "sites": [["Fe", "2a", 0, 0, 0], ["Au", "2d", 0.5, 0, 0.5], ["Sb", "4e", 0.1077, 0.1364, 0.6346], ["Sb", "4e", 0.3581, 0.6169, 0.6186]], "relaxed_in": "r²SCAN", "starting_structure": "a calculated one from the Alexandria database"}, "values": {"magnetic_order": "antiferromagnetic", "kind_of_order_is_decided_in_this_method": true, "net_moment_μB_per_formula_unit": 0.0, "site_moments_μB": {"Fe": [2.05, -2.05]}, "with_spin_orbit": {"sizes_of_spin_moments_μB": {"Fe": 2.03}}, "without_it_on_the_same_k_points": {"sizes_of_spin_moments_μB": {"Fe": 2.04}}, "list_of_orders": [{"order": "the ground state's order (spins opposed in all of the Fe–Fe pairs at 4.61 Å and 1/3 at 6.52 Å)", "energy_meV_per_magnetic_atom": -20}, {"order": "spins opposed in half of the Fe–Fe pairs at 4.61 Å and all at 6.52 Å", "energy_meV_per_magnetic_atom": -13.3}, {"order": "spins opposed in half of the Fe–Fe pairs at 4.61 Å and 2/3 at 6.52 Å", "energy_meV_per_magnetic_atom": -9.6}, {"order": "spins opposed in all of the Fe–Fe pairs at 4.61 Å and none at 6.52 Å", "energy_meV_per_magnetic_atom": -5.8}, {"order": "parallel spins", "energy_meV_per_magnetic_atom": 0}]}, "ground_state": {"method": "r²SCAN", "program": "dft", "energy_above_hull_meV_per_atom": 54}, "notes_on_the_results": {"notes": ["By their coarse meshes of k-points, the list's energies can be several meV off.", "Another structure of this formula, one built by analogy with a form of FePdSb₄, in space group P2/m, lies 18 meV per atom below the crystal.", "Spins are opposed in all of the Fe–Fe pairs at 4.61 Å and in 1/3 at 6.52 Å. The spins form alternating (102) layers, 2.9 Å apart.", "This is the lowest state found from 16 collinear starts. The list's distances and energies, per Fe, are from rougher runs with fewer k-points, on the structure relaxed from parallel spins. With the two compared states relaxed and with the full k-points, this state lies 17.7 meV per Fe below parallel spins. The list leaves out further states, from 0.0 up."]}}